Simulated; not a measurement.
{"formula": "Ba3Hf2MoO9", "space_group": "C2/m", "property": "lattice thermal conductivity", "of": {"temperature_K": 300}, "method": {"name": "the phonons' Boltzmann equation with three-phonon, four-phonon and isotope scattering but none by spins, and wave-like tunnelling between branches, on forces from r²SCAN+U", "program": "The DFT code, phono3py 4.13 and FourPhonon 1.3, with our own scripts for the force constants", "known_error": "Our test against measurement left out runs that failed such a check."}, "notes": ["The crystal is taken as perfectly ordered, and any mixing of its elements on one kind of site, as in a solid solution, would usually lower the conductivity, and greatly if their masses differ widely.", "The forces are those of the antiferromagnetic state that was calculated, at 0 K. Heat that the spins carry is left out, and so is their scattering of phonons. That scattering would lower the lattice's part, above all where the spins are disordered. In our test at 300 K, MnF₂, MnO and MnTe, and NiO and Fe₂O₃ with a U, came out at 0.7 to 1.4 times their measured conductivities, but Cr₂O₃ at 3.4 times.", "An element's sites are numbered in the order in which the structure lists them.", "Wavevectors q are in the reciprocal axes of the conventional cell.", "The values leave out spin–orbit coupling.", "The remaining notes are on the crystal's structure and ground state.", "The gap in r²SCAN+U may be too narrow, but a U on Mo or W can also open a gap in a crystal that is really a metal.", "r²SCAN+U can choose the wrong magnetic order, or give one to a crystal that really has none.", "With a U, an order of the d orbitals can distort a crystal far more than it really does."], "caution": "Some of these results are doubtful; see the notes after them.", "values": {"conductivity_W_per_m_K": null}, "structure": {"cell": {"a": 10.204, "b": 5.84, "c": 7.188, "beta": 90.74}, "sites": [["Ba", "2a", 0, 0, 0], ["Ba", "4i", 0.3327, 0, 0.664], ["Hf", "4i", 0.333, 0, 0.1683], ["Mo", "2c", 0, 0, 0.5], ["O", "2b", 0, 0.5, 0], ["O", "4e", 0.25, 0.25, 0], ["O", "4i", 0.1698, 0, 0.3343], ["O", "8j", 0.0798, 0.2457, 0.6643]], "relaxed_in": "r²SCAN+U (U = 2.7 eV on Mo)", "starting_structure": "a calculated one from the Alexandria database"}, "ground_state": {"method": "r²SCAN+U", "program": "dft", "energy_above_hull_meV_per_atom": 5, "magnetic_order": "antiferromagnetic"}, "notes_on_the_results": {"notes": ["Those differ slightly, which adds to the error of any difference between the runs, and can by itself fail a check.", "The conductivity isn't settled, since the fitted force constants miss the harmonic forces by 5.1%, where the limit is 5%. That is a failure of the fit, which in a magnet or a metal can come of the electrons changing their state as the atoms move.", "The fitted force constants miss the cubic forces by 35.9%, where the limit is 25%. That is a failure of the fit, which in a magnet or a metal can come of the electrons changing their state as the atoms move. The solution itself came to 6.20 W/(m K), as a mean over directions. That and the figures below may be far off, and count as no values. The force constants were fitted to the forces in 48 randomly displaced supercells, with Born charges found by perturbation theory with PBEsol+U, on the crystal as relaxed in that, with a U of 4.38 eV on Mo.", "By direction, the solution came to 5.73 W/(m K) along a, 6.39 along b and 6.47 along c, and its principal values are 5.46, 6.39 and 6.74. The lowest lies 27° from a.", "The heat capacity is 2.41 MJ/(m³ K). In displacements as large as classical thermal motion's, the cubic forces are 15% of the harmonic ones. The strongest bonds set that figure, which says little of a loosely held atom. Over all the modes, most of which carry little heat, the phonons' widths are on average 1.7% of their frequencies. Four-phonon collisions make 5% of the scattering of those that carry the heat.", "Half of the heat is carried by phonons below 75 cm⁻¹, and nine tenths below 250, in a spectrum that reaches 813. Half is carried by free paths of over 18 nm, in modes that hold 1.6% of the heat capacity. Half is carried by phonons that are faster than 2.6 km/s, and half by those that live longer than 8.4 ps. These medians follow whichever modes still carry the heat, so more scattering can raise them.", "By frequency, in steps of 50 cm⁻¹ from zero, the shares of the heat are 25, 35, 18, 9, 4, 4 and 3%, with 3% above 350. By branch, counted from the lowest at each wavevector, the first 6 carry 16, 15, 23, 2, 2 and 1%, and the other 39 together 40%.", "These are the 8 modes with the largest shares of the heat on this mesh of 490 wavevectors, each with its number of equivalent wavevectors, its frequency, speed and lifetime, and their joint share: branch 3 at q = (0, 0, 1/7), ×2, 40 cm⁻¹, 5.9 km/s, 44 ps, 3.6%; branch 3 at q = (1/5, 0, 0), ×2, 38 cm⁻¹, 5.8 km/s, 39 ps, 2.9%; branch 3 at q = (0, 1/7, 0), ×2, 51 cm⁻¹, 5.9 km/s, 27 ps, 2.9%; branch 3 at q = (1/5, 1/7, 0), ×4, 63 cm⁻¹, 5.5 km/s, 18 ps, 2.6%; branch 3 at q = (0, 1/7, 1/7), ×4, 63 cm⁻¹, 5.4 km/s, 16 ps, 2.2%; branch 3 at q = (1/5, 1/7, −1/7), ×4, 71 cm⁻¹, 5.2 km/s, 16 ps, 1.7%; branch 3 at q = (1/5, 0, 1/7), ×2, 58 cm⁻¹, 5.8 km/s, 23 ps, 1.6%; branch 1 at q = (0, 0, 1/7), ×2, 24 cm⁻¹, 3.5 km/s, 44 ps, 1.3%. The modes nearest Γ also stand for the longer waves that the mesh misses, so their shares, and those of the lowest frequencies, depend on the mesh.", "It would be 5% higher without four-phonon scattering, 1% higher with one isotope of each element, and the same by relaxation times, which treat every collision as resisting the flow. Tunnelling between modes gives 8% of it, or 0.53 W/(m K), which is left out of the shares of the heat above. Our own correction for the longest sound waves, which phono3py's mesh samples poorly, gives 12% of the conductivity. In grains of 100 nm, whose walls scatter every phonon, it is 4.61 W/(m K), or 74% as much. That includes 0.53 W/(m K) of tunnelling, which was calculated again with the walls' scattering added to the modes' widths. Of the heat in those grains, tunnelling aside, half is carried below 110 cm⁻¹ and nine tenths below 279, and the lowest three branches carry 41%. With tunnelling, the conductivity within such a grain is 4.29 W/(m K) along a, 4.84 along b and 4.69 along c. Tunnelling isn't calculated again for the mean values without four-phonon scattering and with one isotope of each element, but is held at 0.53 W/(m K).", "By the fitted force constants, the lowest optical mode at Γ is 96 cm⁻¹, moving the atoms mostly along c, with 92% of its kinetic energy on Ba (75% on Ba1 and 17% on Ba2); and the lowest mode of the waves that double the cell, at q = (0, 0, 1/2), is 66 cm⁻¹, moving the atoms mostly along b, with 61% of its kinetic energy on Ba (37% on Ba1 and 24% on Ba2) and 33% on Hf. A mode can be low because its atoms are heavy, so these shares needn't show which atom is held most loosely.", "A separate calculation of its harmonic spectrum, by frozen waves, found no imaginary mode at its own wavevectors.", "The remaining notes are on the crystal's structure and ground state.", "The crystal's relaxation began in space group P-3m1 with 15 atoms in the primitive cell, and didn't keep that symmetry."]}, "run_times": {"this_property": ["Drawing of randomly displaced supercells: 2 s on 4 vCPUs (AMD EPYC).", "r²SCAN+U single point, 51 runs (spin-polarised): from 61 s (90 atoms, 4 k-points) to 25 min (150 atoms, 9 k-points) on 16 vCPUs, summing to 3.6 h.", "r²SCAN+U single point (150 atoms, 4 k-points, spin-polarised): 24 min on 16 vCPUs (AMD EPYC).", "PBEsol+U single point, 2 runs (30 atoms, 24 k-points, spin-polarised): 32 to 35 s each on 4 vCPUs (AMD EPYC).", "PBEsol+U single point (30 atoms, 108 k-points, spin-polarised): 41 s on 16 vCPUs (AMD EPYC).", "PBEsol+U search for the lowest filling of the orbitals (30 atoms, 9 k-points, spin-polarised, light settings): 1.9 min on 4 vCPUs (AMD EPYC).", "PBEsol+U relaxation (30 atoms, 24 k-points, spin-polarised, 7 steps): 22 s on 16 vCPUs (AMD EPYC).", "PBEsol+U single point with band energies, 2 runs (30 atoms, 108 k-points, spin-polarised): 43 s (bands at 21 k-points) and 60 s (bands at 74 k-points) on 16 vCPUs (AMD EPYC).", "PBEsol+U DFPT permittivity and Born charges with their ground state (30 atoms, 60 k-points, further k-points of its own for the field's response, spin-polarised): 8.4 min on 16 vCPUs (AMD EPYC).", "phono3py and FourPhonon, phonon Boltzmann transport with three-phonon scattering and randomly sampled four-phonon processes, after a fit of force constants to given forces (15 atoms, 490 three-phonon q-points): 5.0 min on 16 vCPUs (AMD EPYC).", "Together these used 68 vCPU-hours."]}}